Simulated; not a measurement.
{"formula": "Sc2Se3", "space_group": "Immm", "property": "electric field gradients and quadrupole couplings", "method": {"name": "r²SCAN", "program": "dft", "known_error": "In our tests on 74 crystals, 83 quadrupole couplings of various elements lay typically 10% from the measured ones, and within 25% four times in five, though small ones can be far off."}, "notes": ["The gradients are for atoms at rest. Vzz is the tensor's principal value of largest size. A coupling is the size of eQVzz/h, for the isotope's tabulated quadrupole moment Q (Stone, IAEA, INDC(NDS)-0833, 2021). A site's number counts its element's sites in the structure's order."], "caution": "The crystal's structure or ground state is in some doubt; see the notes after the results.", "structure": {"cell": {"a": 3.825, "b": 5.39, "c": 11.889}, "sites": [["Sc", "4i", 0, 0, 0.161], ["Se", "2b", 0, 0.5, 0.5], ["Se", "4j", 0.5, 0, 0.3193]], "relaxed_in": "r²SCAN", "starting_structure": "a calculated one from the Materials Project"}, "values": {"sites": {"Sc": {"Vzz_1e21_V_per_m2": 1.02, "asymmetry": 0.01, "Vzz_axis": "along b (towards a neighbouring Se)", "isotope": "45Sc", "quadrupole_coupling_size_MHz": 5.41, "highest_NQR_line_MHz": 1.16}, "Se1": {"Vzz_1e21_V_per_m2": -7.84, "asymmetry": 0.38}, "Se2": {"Vzz_1e21_V_per_m2": 2.88, "asymmetry": 0.25}}}, "ground_state": {"method": "r²SCAN", "program": "dft", "energy_above_hull_meV_per_atom": 27, "magnetic_order": "none"}, "notes_on_the_results": {"notes": ["The remaining notes are on the crystal's structure and ground state.", "The crystal lies 27 meV per atom above another structure of this formula, one from the Materials Project in space group Fddd.", "At its size, the gap in r²SCAN is typically 20 to 40% too narrow, by our tests, and can be under half the real one."]}, "run_times": {"this_property": ["r²SCAN single point with electric field gradients (5 atoms, 320 k-points): 8 s on 4 vCPUs (AMD EPYC)."]}}